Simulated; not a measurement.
{"formula": "YZn", "space_group": "Cmcm", "property": "magnetic ground state among collinear orders", "method": {"name": "r²SCAN", "program": "dft", "known_error": "On metals with no moment on V to Ni or in an f shell in our tests, it told rightly whether a magnet has a net moment or is an antiferromagnet in 4 of 7, gave moments to 7 of 18 that have no magnetic order, and made weak magnets' moments several times too large. Its competing phases and elements may have used any of our builds. Put on one zero, their energies agreed within 0.13 meV per atom in nine of ten, but about one magnetic run in fifty ended in another state."}, "notes": ["The moments are spins alone, and a site's is that within a sphere whose radius is about 0.4 of its atom's shortest bond.", "The polarisation is averaged over about 0.1 eV."], "caution": "Some of these results are doubtful; see the notes after them.", "values": {"magnetic_order": "ferromagnetic", "kind_of_order_is_decided_in_this_method": false, "net_moment_μB_per_formula_unit": 0.37, "magnetisation_T": 0.091, "site_moments_μB": {"Y": 0.14}, "spin_polarisation_at_fermi_level_percent": 30, "list_of_orders": [{"order": "parallel spins", "energy_meV_per_magnetic_atom": 0}, {"order": "no moments", "energy_meV_per_magnetic_atom": 17.7}]}, "structure": {"cell": {"a": 3.761, "b": 11.31, "c": 4.409}, "sites": [["Y", "4c", 0, 0.1488, 0.25], ["Zn", "4c", 0, 0.432, 0.25]], "relaxed_in": "r²SCAN", "starting_structure": "a calculated one from the Alexandria database"}, "ground_state": {"method": "r²SCAN", "program": "dft", "energy_above_hull_meV_per_atom": 31}, "notes_on_the_results": {"notes": ["By their coarse meshes of k-points, the list's energies can be several meV off.", "The crystal lies 31 meV per atom above another structure of this formula, a measured one (COD 1541248) in space group Pm-3m.", "The magnetic order is undecided, since a rougher run with opposed spins, which are slight within the atomic spheres, ended near or below parallel spins and wasn't followed up. The values are for the lowest of the other states. DFT often gives a metal weak moments that the real one lacks, so this one's may not be real.", "No state is clearly lower than this one, of those found from seven collinear starts. The list's distances and energies, per Y, are from rougher runs with fewer k-points, on the structure relaxed from parallel spins. With the two compared states relaxed and with the full k-points, the best other state lies 15.4 meV per Y higher. One rougher run, whose opposed spins are slight within the atomic spheres, ended 3.2 meV per Y above parallel spins, and isn't counted among the other states. So parallel spins may lead by less or not at all."]}}